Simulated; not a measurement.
{"formula": "BAs", "space_group": "F-43m", "property": "the elastic constants, and the bulk, shear and Young's moduli", "method": {"name": "small strains, starting from the crystal as relaxed in AM05", "program": "VASP 6.6.1", "run_in": "AM05", "as_run": ["VASP strained the relaxed crystal, in AM05."], "in_general": "The cell is strained slightly along each independent direction, its atoms are relaxed, and the elastic constants are read from the stresses, in the ground state's own method and magnetic order. The moduli are Hill's means for a dense polycrystal at 0 K. They say how a perfect crystal gives at first, and nothing of when it yields or breaks. Our DFT code, VASP or ABINIT gives the forces and stresses, and our own scripts fit the constants to them. Outside our DFT code they also relax the atoms, and they correct VASP's stress for its cutoff."}, "notes": ["VASP strained the relaxed crystal, in AM05."], "structure": {"cell": {"a": 4.765}, "sites": [["B", "4a", 0, 0, 0], ["As", "4c", 0.25, 0.25, 0.25]], "relaxed_in": "AM05", "starting_structure": "a measured one from the Crystallography Open Database"}, "values": {"bulk_modulus_in_GPa": 139, "shear_modulus_in_GPa": 130, "Young's_modulus_in_GPa": 298}, "notes_on_the_results": {"notes": ["Elastic constants in GPa (atoms relaxed under strains of about 1%): C₁₁ = 278, C₁₂ = 69.7, C₄₄ = 151.", "A polycrystal, by Hill's mean: bulk modulus 139 GPa, shear modulus 130 GPa, Young's modulus 298 GPa, Poisson's ratio 0.14."]}, "run_times": {"this_calculation": ["The learned potential PET-OMat, finite-difference Hessian to precondition DFT's relaxation, 2 runs (2 atoms): 9 s each on 4 vCPUs (AMD EPYC).", "VASP, AM05 relaxation in a fixed cell for the elastic constants, 2 runs (2 atoms, 9×9×9 k-mesh, 3 steps): 20 s each on 16 vCPUs (AMD EPYC).", "Together these used 12 vCPU-minutes."]}}